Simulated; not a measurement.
{"formula": "AgBiCdF6", "space_group": "P-6", "property": "orbital make-up of the electronic states", "method": {"name": "r²SCAN, with Löwdin's projections of the states", "program": "our DFT code", "known_error": "In our tests on 61 crystals, our DFT code and VASP agreed within 0.05 eV on a centre and 1 point on a share nine times in ten, but another choice of orbitals often changes a share by 10 to 60% of itself, and typically moves a centre by 0.1 eV, or by 0.3 for an early metal's d and 0.7 for a metal's p."}, "notes": ["Our DFT code projects the states on free atoms' orbitals, made orthogonal by Löwdin's method, and our own script averages over energy, so counts and shares are approximate.", "A shell's centre is the mean energy of the middle 80% of its filled states, over all its element's atoms, and its marks are the means around their 10% and 90% points. Its count includes its share of the bonds, so a formally empty shell has one too.", "What a shell has below the lowest energy that is counted, as in the 2s bands of N, O and F, is left out, so its count can be short.", "In our tests against measurement (in arXiv:1505.05245 and arXiv:2007.11150), r²SCAN put the d states of Zn and Cd 1.6 to 3.2 eV too high.", "Energies are from the valence-band top, and states are counted down to −12 eV, or −17 for Bi 6s and Cd 4d. A shell may have gaps between its marks, so its centre is a mean and needn't be a level. Weight in a distant band can pull a mark far out, and the centre too.", "The shares of the highest filled and the lowest empty state are means over any states that are degenerate with them. Those within 0.3 eV can differ, since a flatter band nearby can outweigh that state.", "These states are calculated without spin–orbit coupling, which would split Bi 6p.", "The remaining notes are on the crystal's structure and ground state.", "r²SCAN puts Cu's and Ag's filled d levels too high, so such a compound's gap is typically 1 to 2 eV too narrow, and can close.", "With spin–orbit coupling a gap in r²SCAN is usually too narrow, so it needn't be nearer the real one than the gap without."], "caution": "Some of these results are doubtful; see the notes after them.", "structure": {"cell": {"a": 6.187, "c": 3.547}, "sites": [["Ag", "1a", 0, 0, 0], ["Bi", "1c", "1/3", "2/3", 0], ["Cd", "1f", "2/3", "1/3", 0.5], ["F", "3j", 0.413, 0.0848, 0], ["F", "3k", 0.0896, 0.7045, 0.5]], "relaxed_in": "r²SCAN", "starting_structure": "a calculated one, made by putting other elements into a structure from the Materials Project or the Crystallography Open Database and relaxing it with the learned potential PET-OMat"}, "values": {"filled_shells": {"Ag 4d": {"electrons_per_atom": 9.9, "centre_eV": -0.46, "lower_mark_eV": -2.3, "upper_mark_eV": -0.1}, "Bi 6s": {"electrons_per_atom": 1.9, "centre_eV": -7.92, "lower_mark_eV": -9.7, "upper_mark_eV": -1.4}, "Bi 6p": {"electrons_per_atom": 1.0, "centre_eV": -4.76, "lower_mark_eV": -5.7, "upper_mark_eV": -3.6}, "Cd 4d": {"electrons_per_atom": 10.0, "centre_eV": -6.38, "lower_mark_eV": -6.8, "upper_mark_eV": -4.1}, "F 2p": {"electrons_per_atom": 5.7, "centre_eV": -3.46, "lower_mark_eV": -5.4, "upper_mark_eV": -1.9}}, "shares_within_0.3_eV_of_the_valence_band_top_percent": {"Ag 4d": 83, "F 2p": 16, "the rest": 1}, "shares_within_0.3_eV_of_the_conduction_band_bottom_percent": {"Bi 6p": 25, "F 2p": 14, "Bi 6s": 2, "Ag 4d": 1, "the rest": 58}, "shares_of_the_highest_filled_state_percent": {"Ag 4d": 74, "F 2p": 23, "Bi 6s": 2, "the rest": 1}, "shares_of_the_lowest_empty_state_percent": {"Bi 6p": 34, "F 2p": 14, "Ag 4d": 1, "the rest": 51}}, "ground_state": {"method": "r²SCAN", "program": "our DFT code", "energy_above_hull_meV_per_atom": 0, "magnetic_order": "none"}, "notes_on_the_results": {"notes": ["The rest of the states lies in shells that aren't named, such as most elements' outer s, or in no orbital, as between the atoms. At the conduction-band bottom it is so large that the named shells are a poor description. Most metals' empty p shells aren't projected on, so their neighbours' counts and shares take in part of that weight.", "The remaining notes are on the crystal's structure and ground state.", "The crystal's relaxation began in space group P3 with 9 atoms in the primitive cell, and ended within 0.03 Å of the higher symmetry of space group P-6."]}, "run_times": {"this_property": ["Our DFT code, r²SCAN single point with density of states (9 atoms, 175 k-points, 1,936-point k-mesh for the density of states): 35 s on 16 vCPUs (Intel Xeon)."]}}